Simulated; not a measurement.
{"formula": "Ba8SrMg2", "space_group": "C2/m", "property": "relaxed structure and formation energy", "method": {"name": "r²SCAN", "program": "dft", "known_error": "On alloys and other crystals with few anions or none in our tests, it missed measured formation enthalpies by 0.05 eV per atom and volumes by 1.5% on average. Its competing phases and elements may have used any of our builds. Put on one zero, their energies agreed within 0.13 meV per atom in nine of ten, but about one magnetic run in fifty ended in another state."}, "notes": ["The hull is built from a list of measured and predicted phases of these elements, in the same method. Most of those were relaxed by a learned potential and then loosely by DFT, which in a few left the potential's cell as it was.", "The states at the Fermi level are averaged over about 0.1 eV.", "A label such as Ba1 counts that element's sites, in the structure's order.", "The formation energy is relative to bcc Ba, fcc Sr (ferromagnetic in r²SCAN, unlike the real metal; the moments lower that metal by about 8 meV per Sr atom) and hcp Mg.", "Our list of phases has no other structure of this formula, so none was compared."], "caution": "Some of these results are doubtful; see the notes after them.", "structure": {"cell": {"a": 20.601, "b": 6.448, "c": 10.098, "beta": 113.35}, "sites": [["Ba", "4i", 0.1205, 0, 0.4818], ["Ba", "4i", 0.1904, 0, 0.9505], ["Ba", "4i", 0.34, 0, 0.758], ["Ba", "4i", 0.4451, 0, 0.2686], ["Sr", "2a", 0, 0, 0], ["Mg", "4i", 0.2799, 0, 0.3446]], "relaxed_in": "r²SCAN", "before_relaxation": {"source": "a calculated one from the Alexandria database", "space_group": "C2/m", "cell": {"a": 20.352, "b": 6.409, "c": 10.053, "beta": 114.06}, "sites": [["Ba", "4i", 0.1165, 0, 0.4817], ["Ba", "4i", 0.1887, 0, 0.953], ["Ba", "4i", 0.3408, 0, 0.7628], ["Ba", "4i", 0.4438, 0, 0.265], ["Sr", "2a", 0, 0, 0], ["Mg", "4i", 0.2768, 0, 0.3488]]}}, "values": {"formation_energy_eV_per_atom": 0.006, "energy_above_hull_meV_per_atom": 48, "cohesive_energy_eV_per_atom": 1.95, "band_gap_eV": 0.0, "states_at_fermi_level_per_eV_per_atom": 1.03, "unenhanced_sommerfeld_coefficient_mJ_per_K2_per_mol_of_atoms": 2.42, "density_g_per_cm3": 3.33, "volume_Å3_per_atom": 55.97, "magnetic_order": "ferromagnetic", "kind_of_order_is_decided_in_this_method": false, "net_moment_μB_per_formula_unit": 1.11, "dimensions_of_bonding": 3, "is_polar": false, "nearest_neighbours_Å": {"Ba–Mg": 3.66, "Ba–Sr": 4.15}, "neighbours": {"Ba1": "3 Mg (2 at 3.85 and 1 at 4.04 Å), 8 Ba at 4.27 to 4.68 Å and 1 Sr at 4.50 Å", "Ba2": "1 Mg at 3.66 Å, 8 Ba at 3.93 to 4.57 Å and 1 Sr at 4.15 Å", "Ba3": "3 Mg (1 at 3.85 and 2 at 3.94 Å), 8 Ba at 4.25 to 4.74 Å and 2 Sr at 4.57 Å", "Ba4": "1 Mg at 3.77 Å, 9 Ba at 4.26 to 4.74 Å and 2 Sr at 4.63 Å", "Sr": "12 Ba at 4.15 to 4.63 Å [cuboctahedron]", "Mg": "8 Ba at 3.66 to 4.04 Å"}, "lowest_mixture_of_other_formulas": [{"formula": "Ba13Sr2", "space_group": "P-1", "share_of_atoms": 0.682, "formation_energy_eV_per_atom": -0.022, "structure_is_from": "Alexandria"}, {"formula": "BaMg2", "space_group": "P6_3/mmc", "share_of_atoms": 0.273, "formation_energy_eV_per_atom": -0.097, "structure_is_from": "the Materials Project"}, {"formula": "Ba", "share_of_atoms": 0.045}], "energy_above_that_mixture_meV_per_atom": 48}, "notes_on_the_results": {"notes": ["DFT reaches this structure both by itself and after a learned potential has taken the relaxation's first steps. No distortion of lower symmetry was looked for, except any that an order of spins or orbitals brings, so the crystal may be unstable against one.", "The magnetic order is undecided, since the lowest states are too close to rank with confidence. DFT often gives a metal weak moments that the real one lacks, so this one's may not be real."]}, "run_times": {"relaxation_and_ground_state": ["The learned potential PET-MAD, first guess at the structure, which DFT may not use (11 atoms): 9 s on 4 vCPUs (AMD EPYC).", "r²SCAN single point, 3 runs (11 atoms): from 16 s (60 k-points, light settings) to 44 s (16 k-points, spin-polarised) on 4 vCPUs (AMD EPYC), summing to 1.7 min.", "r²SCAN single point, 7 runs (11 atoms, 60 k-points, spin-polarised, light settings): 25 to 99 s each on 16 vCPUs (AMD EPYC), summing to 5.7 min.", "r²SCAN relaxation, 5 runs (11 atoms): from 18 s (160 k-points, 2 steps) to 96 s (64 k-points, spin-polarised, 8 steps) on 16 vCPUs (AMD EPYC), summing to 4.2 min.", "r²SCAN single point (11 atoms, 60 k-points, spin-polarised, light settings): 2.8 min on 16 vCPUs (AMD EPYC).", "r²SCAN single point with band energies (11 atoms, 160 k-points, bands at 130 k-points, spin-polarised): 1.7 min on 16 vCPUs (AMD EPYC).", "Together these used 4.0 vCPU-hours."]}}